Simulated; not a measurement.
{"property": "binding of a point defect to a dislocation", "host": "ZnO", "host_structure": "wurtzite", "dislocation": "perfect basal screw dislocation", "burgers_vector": "1/3⟨11-20⟩, 3.24 Å long", "line": "⟨11-20⟩", "form": "shuffle set, in the middle of a six-membered ring (rings as seen along the line)", "defect": "Ga in place of Zn", "series": ["Substitutes for Zn, and its vacancy, at the perfect basal screw dislocation (shuffle set) in ZnO, by defect", "Ga in place of Zn at the dislocations of ZnO, by dislocation"], "definition": "The defect's energy in the perfect crystal less that at its best place found at the core, each over the same cell without it, so that a positive value means attraction. The defect is defined by the atoms added and removed, and may take any shape. The main value has the Fermi level at the middle of each method's own gap, and on each side the charge that HSE06 makes stable there, among those found. The cores' own bands keep their filling.", "cell": "A periodic cell of 576 atoms, 12.9 Å long along the line, has two straight dislocations of opposite sign. Each lies 16 Å from the nearest other, and the cell was strained to cancel its mean stress, except along the line. They were begun undissociated, and the cell is too small for widely split partials. One dislocation takes the defect.", "method": "Plane-wave PAW DFT in our DFT code, at 0 K, with no vibrations or spin–orbit coupling. Every run has a cutoff of 330 eV (the middle of its fade, and below the program's default for many elements) and Gaussian smearing of 0.01 eV. r²SCAN relaxed the structures, at its own lattice. The values in HSE06 and a dielectric-dependent r²SCAN hybrid (23.0% exact exchange, which is 1/ε∞ in r²SCAN) are single points on those. Each supercell's energy follows our DFT code's search for lower electronic states, magnetic ones included. The reference is a perfect supercell of 576 atoms with the same length along the line. Forces are under 0.02 eV/Å, at the k-point (¼, ¼, ¼). Charged cells have Kumagai and Oba's correction, with r²SCAN's static permittivity (a mean of 9.1), and the two cells are aligned by the potential at the atoms farthest from the cores. A charge counts only where our own test finds its carriers bound to the defect, and not spread through the cell or along a core. A carrier that only a hybrid's own relaxation would trap is missed.", "search": "At the core the learned potential PET-MAD made 57 relaxations, from unlike sites and from random leaps. At each charge of the main search another learned potential relaxed 35 starts. DFT relaxed 14 structures: the lowest of those and some sites picked for their strain or bonding, and at other charges its own lowest and some with a bond opened. The perfect crystal was searched likewise, with 3 in DFT.", "known_errors": "This kind of calculation missed its small check against measurements. In Si, r²SCAN binds neutral O 44% and neutral B 90% more strongly than measured, and neutral Au 53% more weakly, though measurements average over sites. A weaker check of sites, mostly against images of nitride alloys, passed with 9 of 10: in eight cases in GaN, AlN and diamond (four from one experiment) r²SCAN puts the solute on the observed side of the core, as its size alone would, and in GaN it picks the dislocation that gathers more Al, but not the one that gathers more Mg. Binding energies in other hosts, and the charge levels, are unchecked. In 15 repeats, a cell with 1.8 times the atoms changed r²SCAN's binding by 0.025 eV (3%) on average, and by up to 0.08 eV (20%) for a charged dopant in GaAs. In 5, a longer line changed it by 0.016 eV (1%) on average. In 29 random cases, two searches from different seeds, one twice as wide and neither with exchanges of atoms, gave main values within 0.05 eV in 25. For a vacancy and an interstitial in SiC they differed by 0.6 and 0.7 eV (19 and 66%). In 6 cases the energy at some charge differed by over 0.1 eV, so the other charges and the levels are less sure. On 67 bindings in 14 semiconductors, r²SCAN in VASP differed by 0.024 eV (2%) on average, and at most by 0.18 eV (43%), for Cu in InP. That leaves out five in which VASP ended in another spin state, and those in which it gave no value. In 58 tests of r²SCAN, PBEsol and RPBE on small cells, these settings gave forces within 0.5% of those at 600 eV with the default cores.", "charge": {"at_the_core": 1, "in_the_perfect_crystal": 1}, "binding_energy_eV": {"r²SCAN": 0.04, "HSE06": 0.05, "dielectric-dependent r²SCAN hybrid": 0.05}, "agreement": "All find attraction. They span 0.01 eV, or 21% of their mean size.", "by_charge": {"+1": {"r²SCAN at the core": "4 O at 1.85–1.88 Å, 0.0 μB", "r²SCAN in the perfect crystal": "4 O at 1.87 Å, 0.0 μB", "binding_eV": {"r²SCAN": 0.04, "HSE06": 0.05}}, "0": {"r²SCAN at the core": "leaves electrons in a band", "r²SCAN in the perfect crystal": "leaves electrons in a band"}, "−1": {"r²SCAN at the core": "leaves electrons in a band", "r²SCAN in the perfect crystal": "leaves electrons in a band"}}, "charge_levels": {"about": "Transitions between the charges that count, in eV above the perfect crystal's valence edge, so with no shallow, hydrogen-like ones. HSE06 has only the charges that r²SCAN makes stable, or nearly so, in or near its gap, at the core or in the crystal. The core's are given only within the window in which the clean core stays neutral, as judged by the clean array's bands and by opening a bond to trap two carriers, with like trials of one.", "r²SCAN": {"crystal's_gap": 1.26, "in_the_perfect_crystal": "none found", "window": [0.01, 1.19], "at_the_core": "none found", "binding_eV_with_the_Fermi_level_at_the_window's_ends": [0.04, 0.04]}, "HSE06": {"crystal's_gap": 2.54, "in_the_perfect_crystal": "none found", "window": [0.03, 2.46], "at_the_core": "none found", "binding_eV_with_the_Fermi_level_at_the_window's_ends": [0.05, 0.05]}}, "by_place": {"about": "r²SCAN's binding at each unlike place that it relaxed, with the charge +1 there and in the perfect crystal.", "columns": ["x from the core's middle (Å)", "y", "the clean site's volume (% over the crystal's)", "nearest atoms", "binding (eV)"], "rows": [[-3.8, 1.7, -0.5, "4 O at 1.85–1.88 Å", 0.04], [1.8, -3.5, -0.8, "4 O at 1.86–1.88 Å", 0.04], [3.7, -0.9, -0.4, "4 O at 1.85–1.89 Å", 0.01], [7.4, -8.7, -0.2, "4 O at 1.86–1.87 Å", 0.01, "between the dislocations"], [-1.0, -3.5, 0.2, "4 O at 1.87–1.88 Å", -0.02], [0.9, 4.2, -0.1, "4 O at 1.87–1.88 Å", -0.1], [-1.0, 1.6, -1.4, "4 O at 1.86–1.90 Å", -0.19], [-1.9, -0.9, -2.4, "4 O at 1.86–1.91 Å", -0.19]]}, "structures_in_r²SCAN": {"about": "Of the main states. Atoms are given in Å from the guest, with z along the line, and at the core y normal to (0001). The crystal's nearest neighbours are 1.97 Å apart. A Löwdin charge depends on its basis, and suits only a comparison of the two places.", "clean_core": {"period_ang": 3.24, "in_6.47_ang_of_line": {"rings_of_3_4_5_or_7_atoms": {}, "atoms_without_their_four_usual_neighbours": {}}, "shortest_and_longest_bonds_ang": {"Zn–O": [1.96, 2.06]}, "least_and_greatest_bond_angle_deg": [88, 132]}, "at_the_core": {"ang_from_the_core's_middle": 4.2, "clean_site's_Voronoi_volume_percent_over_the_crystal's": -0.5, "clean_site's_neighbours": {"O": 4}, "electron's_potential_energy_at_the_clean_site_over_the_far_atoms'_eV": -0.01, "nearest_atoms": "4 O at 1.85–1.88 Å", "ang_off_its_site": 0.02, "host_atoms_that_moved_over_0.3_bonds": 0, "Lowdin_charge_e": 0.89, "moment_added_to_the_cell_muB": 0.0, "charge_correction_eV": 0.1, "atoms": ["Ga 0.00 0.00 0.00", "O 1.74 -0.62 -0.16", "O -0.91 -0.61 -1.51", "O 0.01 1.87 -0.13", "O -0.89 -0.58 1.55", "Zn -0.91 -2.64 -1.22", "Zn -0.94 2.62 1.50", "Zn 2.85 -0.05 1.43", "Zn -2.84 0.00 -1.52", "Zn 1.90 2.57 -0.35", "O 0.06 -3.20 0.42", "Zn 0.00 0.00 -3.24", "Zn 0.01 0.01 3.28", "Zn 1.91 -2.60 0.60", "Zn -0.94 2.61 -1.78", "Zn -2.82 0.01 1.71", "Zn -0.89 -2.59 2.03", "Zn 2.85 -0.04 -1.87"]}, "in_the_perfect_crystal": {"nearest_atoms": "4 O at 1.87 Å", "ang_off_its_site": 0.01, "host_atoms_that_moved_over_0.3_bonds": 0, "Lowdin_charge_e": 0.91, "moment_added_to_the_cell_muB": 0.0, "charge_correction_eV": 0.1, "atoms": ["Ga 0.00 0.00 0.00", "O 1.77 -0.59 0.00", "O -0.88 -0.59 1.53", "O -0.88 -0.59 -1.53", "O 0.00 1.87 0.00", "O 0.00 -3.21 0.00", "Zn -0.94 2.62 1.64", "Zn -0.94 2.62 -1.64", "Zn 1.89 2.62 0.00", "Zn -0.94 -2.64 -1.62", "Zn -0.94 -2.64 1.62", "Zn 1.88 -2.64 0.00", "Zn 2.81 0.01 -1.64", "Zn 2.81 0.01 1.64", "Zn 0.01 0.01 -3.26", "Zn -2.83 0.01 -1.62", "Zn -2.83 0.01 1.62", "Zn 0.01 0.01 3.26"]}}, "run_times": ["r²SCAN relaxation of the host alone in the dipole's cell, with a search for lower electronic states, in our DFT code (576 atoms): 30 s on one H100.", "a search of a defect's sites and shapes, with the learned potential PET-MAD, 2 runs (576 atoms): 363 to 437 s each on 16 vCPUs (AMD EPYC 9755).", "r²SCAN relaxation of the defect in the dipole's cell, with a search for lower electronic states, in our DFT code, 14 runs (576 atoms): 29 to 46 s each on one H100.", "relaxations with a learned potential, and not DFT, 6 runs (576 atoms): 5 to 15 s each on one shared H100.", "HSE06 single point of the defect in the dipole's cell, with a search for lower electronic states, in our DFT code (576 atoms): 65 s on one H100.", "HSE06 single point of the host alone in the dipole's cell, with a search for lower electronic states, in our DFT code (576 atoms): 65 s on one H100.", "r²SCAN relaxation of carriers that the clean core traps, in the dipole's cell, with a search for lower electronic states, in our DFT code, 4 runs (576 atoms): 35 to 72 s each on one H100.", "dielectric-dependent r²SCAN hybrid single point of the defect in the dipole's cell, with a search for lower electronic states, in our DFT code (576 atoms): 80 s on one H100.", "dielectric-dependent r²SCAN hybrid single point of the host alone in the dipole's cell, with a search for lower electronic states, in our DFT code (576 atoms): 84 s on one H100.", "r²SCAN relaxation of the host alone in the perfect supercell, with a search for lower electronic states, in our DFT code (576 atoms): 26 s on one H100.", "r²SCAN relaxation of the defect in the perfect supercell, with a search for lower electronic states, in our DFT code, 3 runs (576 atoms): 30 to 38 s each on one H100.", "HSE06 single point of the defect in the perfect supercell, with a search for lower electronic states, in our DFT code (576 atoms): 65 s on one H100.", "HSE06 single point of the host alone in the perfect supercell, with a search for lower electronic states, in our DFT code (576 atoms): 68 s on one H100.", "dielectric-dependent r²SCAN hybrid single point of the defect in the perfect supercell, with a search for lower electronic states, in our DFT code (576 atoms): 85 s on one H100.", "dielectric-dependent r²SCAN hybrid single point of the host alone in the perfect supercell, with a search for lower electronic states, in our DFT code (576 atoms): 78 s on one H100."]}